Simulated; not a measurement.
{"formula": "La8PdAl2", "space_group": "C2/m", "property": "orbital make-up of the electronic states", "method": {"name": "r²SCAN, with Löwdin's projections of the states", "program": "our DFT code", "known_error": "In our tests on 61 crystals, our DFT code and VASP agreed within 0.05 eV on a centre and 1 point on a share nine times in ten, but another choice of orbitals often changes a share by 10 to 60% of itself, and typically moves a centre by 0.1 eV, or by 0.3 for an early metal's d and 0.7 for a metal's p."}, "notes": ["Our DFT code projects the states on free atoms' orbitals, made orthogonal by Löwdin's method, and our own script averages over energy, so counts and shares are approximate.", "A shell's centre is the mean energy of the middle 80% of its filled states, over all its element's atoms, and its marks are the means around their 10% and 90% points. Its count includes its share of the bonds, so a formally empty shell has one too.", "Energies are from the Fermi level, and states are counted down to −12 eV, or −17 for La 5d and Al 3p. A shell may have gaps between its marks, so its centre is a mean and needn't be a level. Weight in a distant band can pull a mark far out, and the centre too.", "Densities of states are of both spins, and are converged to about 5%, except beside narrow peaks and in dips. Those at the Fermi level are averaged over about 0.1 eV, so beside a steep edge they take in its tail.", "The rest of the states lies in shells that aren't named, such as most elements' outer s, or in no orbital, as between the atoms. Most metals' empty p shells aren't projected on, so their neighbours' counts and shares take in part of that weight.", "The d shell of La is wide enough to take in part of the neighbours' states, so its weight in the filled states and at the Fermi level can be too high.", "The f shell of La is empty in the free atom, so its count is mixed in from other states, and its weight in the filled states and at the Fermi level depends much on the projection."], "structure": {"cell": {"a": 19.207, "b": 5.331, "c": 6.935, "beta": 106.01}, "sites": [["La", "4i", 0.0928, 0, 0.439], ["La", "4i", 0.1561, 0, 0.9496], ["La", "4i", 0.2883, 0, 0.7329], ["La", "4i", 0.4859, 0, 0.2151], ["Pd", "2a", 0, 0, 0], ["Al", "4i", 0.3202, 0, 0.289]], "relaxed_in": "r²SCAN", "starting_structure": "a calculated one from the Alexandria database"}, "values": {"filled_shells": {"La 5d": {"electrons_per_atom": 2.3, "centre_eV": -1.28, "lower_mark_eV": -3.7, "upper_mark_eV": -0.2}, "La 4f": {"electrons_per_atom": 0.1, "centre_eV": -0.97, "lower_mark_eV": -3.2, "upper_mark_eV": -0.1}, "Pd 4d": {"electrons_per_atom": 9.2, "centre_eV": -3.5, "lower_mark_eV": -3.7, "upper_mark_eV": -3.0}, "Al 3p": {"electrons_per_atom": 2.1, "centre_eV": -1.37, "lower_mark_eV": -2.1, "upper_mark_eV": -0.5}}, "states_at_the_fermi_level_per_eV_per_atom": 0.84, "mean_states_per_eV_per_atom_in_ranges_from_the_fermi_level": {"−1.5 to 0 eV": 1.04, "−0.3 to 0 eV": 0.93, "0 to 0.3 eV": 0.84, "0 to 1.5 eV": 1.43}, "shares_at_the_fermi_level_percent": {"La 5d": 73, "La 4f": 9, "Al 3p": 6, "Pd 4d": 2, "the rest": 11}, "states_at_the_fermi_level_per_eV_per_atom_of_its_element": {"La 5d": 0.84, "La 4f": 0.1, "Pd 4d": 0.2, "Al 3p": 0.26}}, "ground_state": {"method": "r²SCAN", "program": "our DFT code", "energy_above_hull_meV_per_atom": 30, "magnetic_order": "none"}, "notes_on_the_results": {"notes": ["Within 1.5 eV of the Fermi level the density of states, per eV and atom and averaged over about 0.1 eV, is highest (2.34) at the upper end of that range. Within 1.5 eV of the Fermi level it is lowest (0.70) at the lower end of that range."]}, "run_times": {"this_property": ["Our DFT code, r²SCAN single point with density of states (11 atoms, 294 k-points, 1,690-point k-mesh for the density of states): 96 s on 16 vCPUs (AMD EPYC)."]}}